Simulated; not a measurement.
{"formula": "Y8CAs4S3", "space_group": "R-3m", "property": "optical response and colour of a metal", "method": {"name": "r²SCAN", "program": "dft", "known_error": "In our tests on 21 metals, its reflectance near 633 nm missed the measured one by 4 percentage points in the median, but by 19 to 28 in copper, TiN and AuAl₂, and in an earlier test by 38 in VN."}, "notes": ["The spectrum is that of independent particles, without local fields or spin–orbit coupling. The free electrons' damping isn't calculated, but taken as 0.1 eV. The transitions between bands are smeared by 0.1 eV, and their lifetimes, which would smooth peaks and dips, are left out.", "A reflectance is a flat surface's at normal incidence, and the colour is that of its mirror reflection in daylight. They and ε are means over polarisations. The film is free-standing and has that mean ε, and the sunlight is AM1.5G. The sphere is far smaller than the wavelength, and a value for a range is a mean over photon energy.", "The lowest plasmon is taken as the first energy at which ε₁ rises through zero with an ε₂ under 2, or under 5 if that zero is sharp. The strongest peak of energy loss can lie far higher."], "values": {"unscreened_plasma_energy_of_free_electrons_eV": 3.68, "polarisation_of_plasmon_and_onset": "none, as they are those of the mean ε", "lowest_plasmon_eV": 1.12, "interband_onset_eV": null, "width_of_clear_window_above_plasmon_eV": 0.0, "reflectance_percent": {"450 nm": 28, "550 nm": 29, "633 nm": 27, "650 nm": 27}, "permittivity_at_633_nm": {"ε1": 6.0, "ε2": 5.8}, "interband_ε2": {"0.5 eV": 5.4, "0.75 eV": 3.8, "1 eV": 1.3, "1.25 eV": 2.2, "1.5 eV": 5.7, "2 eV": 5.7, "3 eV": 6.4, "5 eV": 8.1}, "colour_CIELAB": {"L*": 60, "a*": -2, "b*": 0, "C*": 2}, "sunlight_absorbed_by_an_opaque_piece_percent": 65, "daylight_through_a_10_nm_film_percent": 52, "width_of_hyperbolic_range_eV": 0.0, "absorption_of_a_small_sphere_in_water_um2_per_um3": {"400 to 700 nm": 12, "700 to 1350 nm": 13}, "mean_interband_ε2_from_800_to_2500_nm": 3.7}, "structure": {"cell": {"a": 7.976, "c": 19.46}, "sites": [["Y", "6c", 0, 0, 0.2499], ["Y", "18h", 0.1566, 0.8434, 0.0783], ["C", "3a", 0, 0, 0], ["As", "3b", 0, 0, 0.5], ["As", "9d", 0.5, 0, 0.5], ["S", "9e", 0.5, 0, 0]], "relaxed_in": "r²SCAN", "starting_structure": "a calculated one from the Alexandria database"}, "ground_state": {"method": "r²SCAN", "program": "dft", "energy_above_hull_meV_per_atom": 61, "magnetic_order": "none"}, "notes_on_the_results": {"notes": ["With the transitions between bands, the lowest plasmon lies at 1.12 eV, where the mean ε₁ rises through zero and ε₂, with the free electrons' part, is 2.3. With such a loss a zero counts only if its width is under a fifth of its energy, and this one's width is 0.15 eV, which depends on the assumed damping. By axis, the lowest plasmons are: 1.10 eV across c and 1.14 eV along c.", "Up to 8 eV, the mean ε₂ of the transitions between bands has local peaks of 8.6 at 0.6 eV, 8.7 at 3.8 eV and 8.9 at 5.8 eV. It is already over 1 at 0.3 eV, the lowest energy that is looked at, so no onset is given. It is over 1 at the plasmon, so no clear window, in which it would stay under 1, opens there.", "Between 0.5 and 5 eV, a small sphere of it in water absorbs with its most prominent peak at 1.02 eV, where its cross-section for each volume is 40 μm² per μm³ and ε is −3.8 + 2.6i for the polarisation that absorbs most. The sphere's plasmon needs ε₁ near −3.5 and a small ε₂.", "From 6.84 eV to 7.07 eV, ε₁ is negative for one polarisation and positive for another. But to count as hyperbolic it has to be larger in size than ε₂ in both, and no such range is 0.05 eV wide. Within that stretch it comes nearest at 6.92 eV, where ε is 0.20 + 6.5i across c and −0.16 + 6.0i along c."]}, "run_times": {"this_property": ["r²SCAN single point with independent-particle optics (16 atoms, 6×6×6 k-mesh, 228 bands, k·p interpolation between the k-points): 2.0 min on 4 vCPUs (AMD EPYC)."]}}